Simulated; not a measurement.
{"formula": "La6SCl8", "space_group": "R-3", "property": "one free layer's structure and bands, and the energy to peel it off the crystal", "method": {"name": "r²SCAN+rVV10", "program": "dft", "known_error": "In our tests its exfoliation energies lay within the wide scatter of measurements for three crystals and 35% under the one measurement for a fourth, and of gapless layers only graphene has been compared, whose work function it put 0.3 eV too low."}, "notes": ["The layer's values leave out spin–orbit coupling.", "The shortest contact between the crystal's layers is Cl–Cl.", "The layer was relaxed with about 14 Å of vacuum between its images, keeping its symmetry, and wasn't tested for distortions or unstable vibrations. Its cell is converged to about 0.3% by its stress, with any steps made between relaxations in fixed cells.", "The space group and the ground state are the bulk crystal's, as are the sizes of the errors in the later notes, though their warnings about the method hold for the layer too."], "structure": {"free_layer": {"layer_group_in_its_standard_setting": "p-31m", "cell": {"a": 7.137, "b": 7.137, "gamma": 120.0}, "columns": ["element", "x", "y", "height_Å"], "atoms": [["La", 0.0, 0.6801, -1.603], ["La", 0.3199, 0.3199, -1.603], ["La", 0.6801, 0.0, -1.603], ["La", 0.0, 0.3199, 1.603], ["La", 0.3199, 0.0, 1.603], ["La", 0.6801, 0.6801, 1.603], ["S", 0.0, 0.0, 0.0], ["Cl", 0.0, 0.3383, -3.305], ["Cl", 0.3383, 0.0, -3.305], ["Cl", 0.6617, 0.6617, -3.305], ["Cl", 0.3333, 0.6667, 0.0], ["Cl", 0.6667, 0.3333, 0.0], ["Cl", 0.0, 0.6617, 3.305], ["Cl", 0.3383, 0.3383, 3.305], ["Cl", 0.6617, 0.0, 3.305]], "relaxed_in": "r²SCAN+rVV10"}, "bulk_crystal": {"cell": {"a": 7.185, "c": 27.67}, "sites": [["La", "18f", 0.0008, 0.3192, 0.0575], ["S", "3a", 0, 0, 0], ["Cl", "6c", 0, 0, 0.3331], ["Cl", "18f", 0.001, 0.3407, 0.8822]], "relaxed_in": "r²SCAN+rVV10", "starting_structure": "a calculated one from the Alexandria database"}}, "values": {"exfoliation_energy_meV_per_Å2": 14.2, "exfoliation_energy_meV_per_atom": 42, "layer_band_gap_eV": 0.0, "layer_states_at_fermi_level_per_eV_per_atom": 0.48, "layer_work_function_eV": 3.83, "layer_magnetic_order": "none", "layer_thickness_between_outermost_nuclei_Å": 6.61, "layer_strain_when_freed_percent": -0.7, "layer_spacing_in_the_crystal_Å": 9.22, "shortest_contact_between_layers_Å": 3.6}, "ground_state": {"method": "r²SCAN+rVV10", "program": "dft", "energy_above_hull_meV_per_atom": 50, "magnetic_order": "none"}, "run_times": {"this_property": ["r²SCAN+rVV10 single point, 10 runs (15 atoms): from 7 s (64 k-points, cell with vacuum) to 40 s (8×8×8 k-mesh) on 16 vCPUs, summing to 3.7 min.", "r²SCAN+rVV10 relaxation in a fixed cell, 3 runs (15 atoms, 64 k-points, cell with vacuum, 5 steps): 10 to 15 s each on 16 vCPUs (AMD EPYC), summing to 38 s.", "r²SCAN+rVV10 single point with band energies (15 atoms, 64 k-points, bands at 46 k-points, cell with vacuum): 20 s on 16 vCPUs (AMD EPYC).", "Together these used 74 vCPU-minutes."]}}